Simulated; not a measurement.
{"conductor": "W (bcc)", "grain_boundary": "asymmetric 52.2° boundary (3 -4 0)/(2 -11 10) (Σ75)", "guest": "C", "series": ["One C atom in each repeat of the asymmetric 52.2° boundary (3 -4 0)/(2 -11 10) (Σ75) of W (bcc)"], "method_of_the_energies": "Plane-wave PAW DFT in our DFT code, at 0 K, without vibrations or spin–orbit coupling. The periodic cell has 294 atoms, and two boundaries about 16 Å apart, which an inversion makes alike. r²SCAN relaxed its atoms (to 0.015 eV/Å, on a coarser mesh, and without the program's test for saddles) and its third vector. The energies are single points on a mesh of 14 k-points in the whole zone, in a single layer along the normal, with a Gaussian smearing of 0.15 eV extrapolated to none, and with the search for lower electronic states on. Those in PBEsol and RPBE are on r²SCAN's structures, scaled evenly to each method's own bulk volume. The plane waves fade out smoothly around 540 eV in r²SCAN, 510 eV in PBEsol and 510 eV in RPBE. The segregation energy is the cost of moving the guest to the boundary from the perfect crystal, so a negative one favours the boundary. In the perfect crystal the guest has the lowest of 2 forms that r²SCAN relaxed, in holes that a learned potential proposed or in an atom's place. That cell is fixed, and has 144 sites and 64 k-points. Any of the host's atoms that are gained or lost count at the bulk's energy. The clean boundary has the same cutoffs and k-points.", "method_of_the_resistance": "Landauer transmission at zero bias between two semi-infinite perfect crystals, from plane-wave PAW DFT in our DFT code, in r²SCAN, PBEsol and LAK (the meta-GGA of Lebeda, Aschebrock and Kümmel), all on one structure. The junction's potential comes from a slab of 430 atoms, with about 15 Å or more of each crystal, k-points that span 38 Å or more, a Gaussian smearing of 0.1 eV and no search for lower electronic states. Each crystal's potential comes from a bulk run of its own. The plane waves fade out smoothly around 540 eV in r²SCAN, 510 eV in PBEsol and 570 eV in LAK. The conductance per area, G, is averaged over the electrons' energies at 300 K, with the atoms at rest, and is summed over 32 inequivalent k-points in r²SCAN, on a fixed mesh of 10×6. With G₁ and G₂ the perfect crystals' ballistic conductances, the specific resistance is 1/G − (1/G₁ + 1/G₂)/2, a formula that takes the arriving electrons' directions to be randomised. 1 fΩ m² is 10⁻¹⁵ Ω m². The junction is one boundary of the periodic cell, cut midway to the next on each side, and not relaxed again. The program's second, refined self-consistent run was left out.", "structure_found_by": "The clean boundary is the lowest that r²SCAN relaxed after a search on learned potentials. The learned potential PET-MAD relaxed one C atom in each of 248 of the boundary's holes, which gave 135 unlike sites that lie within 4 Å of its plane and beside a disturbed atom. This series takes that potential's three lowest, and others spread evenly over its ranks. This one was number 96 from the lowest, and r²SCAN relaxed it, with no annealing. The guests repeat with the cell.", "tests": "For three lone O and C atoms at such boundaries in Ru and Cu, finer meshes at the boundary changed the segregation energy by at most 0.025 eV (2.5%). A finer sum over k-points, with 15 Å of each crystal in place of 11, changed the added resistance by at most 3% of itself. Thicker grains weren't tested with a guest. Without one, grains about 1.7 times as thick changed the resistance by 7% in MoSi2, by 4% in Cu and by under 2% in seven other conductors. On 15 ordered grain boundaries in 11 conductors, 25 Å of each crystal in the slab changed the resistance by at most 0.5%. As a second code, SIESTA with TBtrans repeated 21 of our smaller general boundaries and faults in PBEsol, on the same structures and by the same formula. Of those, 9 had guests, and all were drawn at random. Our DFT code's whole resistance differed from SIESTA's by a median 0.9%, and by at most 19%.", "lab_check": "We found no usable measurement of what a known amount of an impurity adds to a boundary's resistance. On elemental metals' clean boundaries this method missed its lab check, as in earlier studies, since real polycrystals resisted up to several times as much. These energies haven't been compared with measurements.", "geometry": {"chosen": "At random, from the boundaries with unlike planes on the two sides that fit a small periodic cell, are turned by over 15° and lie over 10° from a symmetric one, leaving out those near Σ3 to Σ11. It stands for a general boundary, but isn't a draw from a real film's.", "lower grain": {"plane": "(3 -4 0)", "along_x": "[0 0 -1]"}, "upper grain": {"plane": "(2 -11 10)", "along_x": "[-1 -2 -2]"}, "disorientation_deg": 52.2, "that_smallest_equivalent_rotation's_axis_from_the_boundary's_normal_deg": 90, "sigma": 75, "largest_strain_of_either_grain_in_the_plane_percent": 0.0, "r²SCAN_lattice_constants_A": [3.169, 3.169, 3.169]}, "guests_per_nm2": 0.66, "segregation_energy_eV": {"r²SCAN": -0.83, "PBEsol": -0.81, "RPBE": -0.76}, "resistance": {"r²SCAN": {"specific_resistance_fOhm_m2": 1.63, "conductance_per_fOhm_m2": 0.3496, "perfect_crystal's_ballistic_conductance_per_fOhm_m2": {"lower grain": 0.812, "upper grain": 0.82}, "percent_of_channels_reflected": {"lower grain": 56.9, "upper grain": 57.3}, "percent_that_must_reflect_for_want_of_a_channel_at_the_same_wavevector_of_this_cell": {"lower grain": 9.0, "upper grain": 9.0}, "change_in_the_resistance_on_every_other_k_point_percent": 0.0}, "PBEsol": {"specific_resistance_fOhm_m2": 1.49, "conductance_per_fOhm_m2": 0.3827, "perfect_crystal's_ballistic_conductance_per_fOhm_m2": {"lower grain": 0.887, "upper grain": 0.899}, "percent_of_channels_reflected": {"lower grain": 56.9, "upper grain": 57.5}, "percent_that_must_reflect_for_want_of_a_channel_at_the_same_wavevector_of_this_cell": {"lower grain": 8.0, "upper grain": 9.0}, "change_in_the_resistance_on_every_other_k_point_percent": 1.2}, "LAK": {"specific_resistance_fOhm_m2": 1.98, "conductance_per_fOhm_m2": 0.295, "perfect_crystal's_ballistic_conductance_per_fOhm_m2": {"lower grain": 0.711, "upper grain": 0.707}, "percent_of_channels_reflected": {"lower grain": 58.5, "upper grain": 58.3}, "percent_that_must_reflect_for_want_of_a_channel_at_the_same_wavevector_of_this_cell": {"lower grain": 9.0, "upper grain": 9.0}, "change_in_the_resistance_on_every_other_k_point_percent": -3.2}, "PBEsol+SOC": {"no_result": "It ran out of memory."}}, "its_range_across_methods_as_percent_of_their_mean": 28.5, "resistivity_that_one_such_boundary_across_a_line_every_10_nm_would_add_uOhm_cm": {"r²SCAN": 16.3, "PBEsol": 14.9, "LAK": 19.8}, "the_clean_boundary": {"r²SCAN_energy_J_m2": 2.64, "specific_resistance_fOhm_m2": {"r²SCAN": 1.63, "PBEsol": 1.48, "LAK": 2.01}}, "added_resistance": {"fOhm_m2": {"r²SCAN": 0.008, "PBEsol": 0.017, "LAK": -0.026}, "as_percent_of_the_clean": {"r²SCAN": 0.5, "PBEsol": 1.1, "LAK": -1.3}, "agreement": "It's within our margin of 1.5% in every method.", "fOhm_m2_on_every_other_k_point": {"r²SCAN": 0.03, "PBEsol": 0.024, "LAK": 0.008}}, "the_boundary": {"about": "In r²SCAN, against the perfect crystal with as many atoms. An atom is disturbed if its dozen or so nearest neighbours lie, as a root mean square, over 0.27 Å from their places on either side. Those counts, the distances and the holes are of the host's atoms alone. A guest's neighbours reach to 1.25 times its shortest bond to another element, allowing for the atoms' sizes.", "guests": [{"height_over_the_boundary's_plane_A": -1.4, "neighbours_A": [["W", 1.97], ["W", 1.97], ["W", 2.17], ["W", 2.18], ["W", 2.21], ["W", 2.26]], "Voronoi_volume_A3": 9.6, "Bader_charge_e": -1.69}], "the_guest_in_the_bulk": {"sort": "an added atom", "neighbours_A": [["W", 1.93], ["W", 1.93], ["W", 2.2], ["W", 2.2], ["W", 2.2], ["W", 2.2]], "Voronoi_volume_A3": 9.3, "Bader_charge_e": -1.73}, "farthest_that_a_host_atom_moved_A": 0.4, "with_the_guests": {"repeat's_area_A2": 150.6, "excess_volume_A3_per_A2": 0.29, "disturbed_atoms_per_nm2": 31.2, "thickness_of_their_layer_A": 5.3, "change_in_pairs_within_3.83_A_per_nm2": {"W–W": -10.6}, "shortest_distances_A": {"W–W": {"here": 2.47, "in_the_bulk": 2.74}}, "roomiest_hole's_distance_to_its_atoms_A": {"here": 2.26, "in_the_bulk": 1.77}}, "clean": {"repeat's_area_A2": 150.6, "excess_volume_A3_per_A2": 0.27, "disturbed_atoms_per_nm2": 31.2, "thickness_of_their_layer_A": 5.3, "change_in_pairs_within_3.83_A_per_nm2": {"W–W": -8.0}, "shortest_distances_A": {"W–W": {"here": 2.43, "in_the_bulk": 2.74}}, "roomiest_hole's_distance_to_its_atoms_A": {"here": 2.26, "in_the_bulk": 1.77}}}, "structure": {"repeat_in_the_plane_A": [[9.507, 0.0, 0.0], [-3.169, 15.8449, 0.0]], "lower_crystal": {"fills_the_heights_below_A": 0.0, "vectors_A": [[-3.169, 0.0, 0.0], [0.0, -15.8449, 0.0], [1.5845, -2.2183, 0.3169]], "atoms_A": [["W", 5.546, 9.032, -0.158]]}, "atoms_between_A": [["W", 0.811, 6.813, 0.155], ["W", 3.971, 6.821, 0.16], ["W", 7.142, 6.817, 0.162], ["W", 2.406, 4.594, 0.454], ["W", 5.573, 4.596, 0.467], ["W", -0.759, 4.59, 0.471], ["W", 3.987, 2.365, 0.759], ["W", 0.815, 2.363, 0.761], ["W", 7.151, 2.36, 0.769], ["W", 2.375, 0.164, 1.107], ["W", 8.708, 0.153, 1.128], ["W", 5.54, 0.148, 1.136], ["W", -2.411, 13.809, 1.438], ["W", 0.759, 13.807, 1.438], ["W", 3.926, 13.791, 1.472], ["W", -0.84, 11.571, 1.715], ["W", 5.503, 11.58, 1.753], ["W", 2.343, 11.572, 1.755], ["W", 7.102, 9.334, 2.037], ["W", 0.789, 9.325, 2.041], ["W", 3.956, 9.347, 2.073], ["W", -0.763, 7.121, 2.387], ["W", 2.411, 7.125, 2.399], ["W", 5.572, 7.137, 2.4], ["W", 0.844, 4.925, 2.66], ["W", 4.013, 4.935, 2.665], ["W", 7.181, 4.926, 2.669], ["W", 2.425, 2.692, 2.941], ["W", 5.59, 2.686, 2.957], ["W", 8.74, 2.678, 2.967], ["W", 0.764, 0.481, 3.357], ["W", 3.944, 0.47, 3.375], ["W", 7.091, 0.457, 3.384], ["W", -0.861, 14.144, 3.68], ["W", 5.491, 14.142, 3.71], ["W", 2.284, 14.129, 3.726], ["W", 0.685, 11.881, 3.862], ["W", 7.068, 11.905, 3.889], ["W", 3.886, 11.899, 4.017], ["W", -0.848, 9.626, 4.182], ["W", 2.39, 9.617, 4.257], ["W", 5.542, 9.651, 4.288], ["W", 7.207, 7.406, 4.653], ["W", 0.868, 7.377, 4.666], ["W", 4.03, 7.441, 4.676], ["W", 5.672, 5.258, 4.89], ["W", 2.508, 5.238, 4.907], ["W", -0.673, 5.228, 4.908], ["W", 0.915, 3.031, 5.04], ["W", 4.095, 3.028, 5.058], ["W", 7.223, 3.014, 5.091], ["W", 2.29, 0.865, 5.597], ["W", 8.528, 0.78, 5.712], ["W", 5.431, 0.765, 5.804], ["W", 3.755, 14.402, 5.996], ["W", -2.479, 14.661, 6.03], ["W", 0.572, 14.539, 6.051], ["W", -0.981, 12.25, 6.116], ["W", 1.819, 12.155, 6.143], ["W", 5.743, 12.398, 6.169], ["C", 3.786, 12.15, 6.171], ["W", 0.663, 9.824, 6.2], ["W", 7.119, 9.903, 6.372], ["W", 4.0, 9.976, 6.49], ["W", 5.755, 7.714, 7.029], ["W", -0.592, 7.677, 7.098], ["W", -0.472, 3.048, 7.139], ["W", 4.259, 5.442, 7.142], ["W", 2.595, 7.571, 7.163], ["W", 2.766, 3.076, 7.171], ["W", 1.057, 5.326, 7.175], ["W", 7.433, 5.514, 7.195], ["W", 5.894, 3.311, 7.25], ["W", 1.931, 10.006, 8.306], ["W", 3.507, 12.253, 8.328], ["W", -0.74, 10.69, 8.329], ["W", 6.109, 11.315, 8.414], ["W", 5.034, 14.468, 8.439], ["W", -1.869, 13.609, 8.442], ["W", 0.773, 12.968, 8.485], ["W", 2.314, 15.171, 8.516], ["W", 2.812, 0.104, 8.522], ["W", 0.17, 0.83, 8.683], ["W", 6.997, 1.503, 8.93], ["W", 4.285, 2.222, 9.172], ["W", 1.506, 3.101, 9.349], ["W", 8.392, 3.893, 9.41], ["W", 3.09, 5.297, 9.499], ["W", 5.757, 4.571, 9.516], ["W", 0.477, 6.106, 9.615], ["W", 7.361, 6.801, 9.651], ["W", 4.771, 7.485, 9.66], ["W", 2.208, 8.166, 10.056], ["W", -0.384, 8.915, 10.147], ["W", 6.497, 9.594, 10.213], ["W", 3.895, 10.42, 10.338], ["W", 1.25, 11.219, 10.53], ["W", -1.401, 11.927, 10.583], ["W", 5.466, 12.676, 10.614], ["W", 2.832, 13.442, 10.691], ["W", 0.158, 14.174, 10.773], ["W", -2.478, 14.903, 10.822], ["W", 4.382, 15.635, 10.926], ["W", 4.877, 0.491, 11.067], ["W", 2.209, 1.235, 11.19], ["W", 9.059, 1.979, 11.311], ["W", 6.407, 2.714, 11.431], ["W", 3.739, 3.459, 11.558], ["W", 1.089, 4.223, 11.683], ["W", 7.952, 4.965, 11.771], ["W", 5.311, 5.705, 11.844], ["W", 2.695, 6.413, 11.977], ["W", 0.059, 7.153, 12.109], ["W", 6.941, 7.884, 12.179], ["W", 4.324, 8.631, 12.286], ["W", 1.701, 9.38, 12.443], ["W", -0.937, 10.124, 12.533], ["W", 5.951, 10.862, 12.622], ["W", 3.331, 11.621, 12.724], ["W", 0.674, 12.375, 12.839], ["W", -1.972, 13.112, 12.917], ["W", 4.898, 13.848, 13.005], ["W", 2.249, 14.582, 13.111], ["W", -0.407, 15.319, 13.209], ["W", 0.113, 0.204, 13.306], ["W", 6.969, 0.934, 13.42], ["W", 4.32, 1.675, 13.535], ["W", 1.661, 2.41, 13.651], ["W", 8.52, 3.146, 13.758], ["W", 5.875, 3.888, 13.865], ["W", 3.238, 4.626, 13.978], ["W", 0.594, 5.367, 14.091], ["W", 7.456, 6.104, 14.195], ["W", 4.828, 6.846, 14.289], ["W", 2.201, 7.587, 14.413], ["W", -0.435, 8.325, 14.512], ["W", 6.437, 9.071, 14.612], ["W", 3.815, 9.818, 14.718], ["W", 1.18, 10.565, 14.831], ["W", -1.461, 11.307, 14.931], ["W", 5.41, 12.05, 15.033], ["W", 2.774, 12.79, 15.138], ["W", 0.13, 13.531, 15.244], ["W", -2.517, 14.268, 15.343], ["W", 4.345, 15.001, 15.449], ["W", 1.699, 15.737, 15.557], ["W", 2.219, 0.627, 15.664]], "upper_crystal": {"fills_the_heights_above_A": 15.717, "vectors_A": [[-9.507, 0.0, 0.0], [3.169, -15.8449, 0.0], [-2.6408, 0.7394, 0.1056]], "atoms_A": [["W", 9.08, 1.364, 15.769]]}}, "run_times": ["relaxations of the guest in the boundary's holes, on the learned potential PET-MAD (294 atoms): 970 s on 32 vCPUs (AMD EPYC).", "r²SCAN relaxation of the boundary with its guest, in our DFT code (294 atoms): 1,323 s on 32 vCPUs (AMD EPYC 9755).", "r²SCAN single points of the grains' perfect crystals, in our DFT code (1 atoms): 8 s on 16 vCPUs (AMD EPYC).", "r²SCAN relaxation of the clean boundary, in our DFT code (292 atoms): 333 s on 32 vCPUs (Intel Xeon).", "relaxations of the guest in the perfect crystal's holes, on the learned potential PET-MAD (145 atoms): 57 s on 32 vCPUs (AMD EPYC).", "r²SCAN relaxation of the guest in the perfect crystal, in our DFT code, 2 runs (144 to 145 atoms): 381 to 758 s each on 16 vCPUs (AMD EPYC, Intel Xeon).", "r²SCAN single point of the perfect supercell, in our DFT code (144 atoms): 247 s on 16 vCPUs (Intel Xeon).", "r²SCAN single point of the guest in the perfect crystal, in our DFT code (145 atoms): 94 s on one H100.", "r²SCAN single point of the perfect supercell, in our DFT code (144 atoms): 69 s on one H100.", "PBEsol relaxation of the bulk, in our DFT code (1 atoms): 9 s on one H200.", "PBEsol single point of the guest in the perfect crystal, in our DFT code (145 atoms): 56 s on one H100.", "PBEsol single point of the perfect supercell, in our DFT code (144 atoms): 40 s on one H100.", "RPBE relaxation of the bulk, in our DFT code (1 atoms): 7 s on one H200.", "RPBE single point of the guest in the perfect crystal, in our DFT code (145 atoms): 57 s on one H100.", "RPBE single point of the perfect supercell, in our DFT code (144 atoms): 38 s on one H100.", "r²SCAN single point of the bicrystal with its guests, in our DFT code (294 atoms): 163 s on one H100.", "r²SCAN single points of the grains' perfect crystals, in our DFT code (1 atoms): 14 s on one H100.", "PBEsol single point of the bicrystal with its guests, in our DFT code (294 atoms): 88 s on one H100.", "PBEsol single points of the grains' perfect crystals, in our DFT code (1 atoms): 24 s on one H100.", "RPBE single point of the bicrystal with its guests, in our DFT code (294 atoms): 95 s on one H100.", "RPBE single points of the grains' perfect crystals, in our DFT code (1 atoms): 13 s on one H100.", "r²SCAN single point of the bicrystal, in our DFT code (292 atoms): 171 s on one H100.", "PBEsol single point of the bicrystal, in our DFT code (292 atoms): 103 s on one H100.", "RPBE single point of the bicrystal, in our DFT code (292 atoms): 94 s on one H100.", "r²SCAN transmission in our DFT code, 2 runs (429 to 430 atoms): 804 to 871 s each on one H100.", "PBEsol transmission in our DFT code, 2 runs (429 to 430 atoms): 771 to 786 s each on one H100.", "LAK transmission in our DFT code, 2 runs (429 to 430 atoms): 906 to 926 s each on one H100.", "transmission in our DFT code, with no result as it ran out of memory, 4 runs: 33 to 42 s each on one H100.", "PBEsol+SOC transmission in our DFT code, in which at least one calculation stopped for want of memory, 4 runs: 481 to 2,347 s each on 32 vCPUs (AMD EPYC, Intel Xeon).", "r²SCAN relaxation of the boundary with its guests taken out again, in our DFT code (292 atoms): 276 s on 32 vCPUs (AMD EPYC)."]}